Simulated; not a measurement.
{"formula": "PbHfBr6", "space_group": "C2/m", "property": "relaxed structure and formation energy", "method": {"name": "r²SCAN+rVV10", "program": "dft", "known_error": "On layered crystals in our tests, it missed measured formation enthalpies by 0.08 eV per atom and volumes by 1.9% on average. Its competing phases and elements may have used any of our builds. Put on one zero, their energies agreed within 0.13 meV per atom in nine of ten, but about one magnetic run in fifty ended in another state."}, "notes": ["The values with spin–orbit coupling rest on a further run, with no atom moved. All the others leave it out. In our tests on four compounds of Pb, formation energies lay 0.12 eV per atom below measured enthalpies on average without the coupling, and 0.03 below with it.", "The hull is built from a list of measured and predicted phases of these elements, in the same method. Most of those were relaxed by a learned potential and then loosely by DFT, which in a few left the potential's cell as it was.", "In our tests the cohesive energies of 22 transition metals missed by 0.4 eV per atom on average, and a compound carries its elements' errors in proportion.", "Without spin–orbit coupling, which lowers free atoms of Tl, Pb, Bi and Po, the cohesive energy is too high.", "A label such as Br1 counts that element's sites, in the structure's order.", "The formation energy is relative to fcc Pb, hcp Hf and solid Br₂.", "Our list of phases has no other structure of this formula, so none was compared.", "The gap of a halide in r²SCAN+rVV10 is typically 25 to 35% too narrow, by our tests.", "With spin–orbit coupling a gap in r²SCAN+rVV10 is usually too narrow, so it needn't be nearer the real one than the gap without."], "structure": {"cell": {"a": 7.058, "b": 11.395, "c": 6.878, "beta": 106.67}, "sites": [["Pb", "2a", 0, 0, 0], ["Hf", "2d", 0, 0.5, 0.5], ["Br", "4i", 0.2489, 0, 0.7109], ["Br", "8j", 0.205, 0.3354, 0.7339]], "relaxed_in": "r²SCAN+rVV10", "before_relaxation": {"source": "a calculated one from the Alexandria database", "space_group": "C2/m", "cell": {"a": 7.07, "b": 12.877, "c": 7.044, "beta": 106.79}, "sites": [["Pb", "2a", 0, 0, 0], ["Hf", "2d", 0, 0.5, 0.5], ["Br", "4i", 0.268, 0, 0.7283], ["Br", "8j", 0.2177, 0.3534, 0.7206]]}}, "values": {"formation_energy_eV_per_atom": -1.345, "energy_above_hull_meV_per_atom": 31, "cohesive_energy_eV_per_atom": 3.68, "band_gap_eV": 3.17, "gap_is_direct": true, "least_direct_gap_eV": 3.17, "density_g_per_cm3": 5.42, "volume_Å3_per_atom": 33.12, "magnetic_order": "none", "formation_energy_with_spin_orbit_eV_per_atom": -1.307, "band_gap_with_spin_orbit_eV": 2.7, "least_direct_gap_with_spin_orbit_eV": 2.7, "dimensions_of_bonding": 2, "is_polar": false, "nearest_neighbours_Å": {"Hf–Br": 2.59, "Pb–Br": 3.0}, "neighbours": {"Pb": "6 Br (4 at 3.00 and 2 at 3.01 Å) [PbBr₆ octahedron, angles 77 to 103°]", "Hf": "6 Br (2 at 2.59 and 4 at 2.62 Å) [HfBr₆ octahedron]", "Br1": "1 Hf at 2.59 Å and 1 Pb at 3.01 Å (Hf–Br–Pb 173°)", "Br2": "1 Hf at 2.62 Å and 1 Pb at 3.00 Å (Hf–Br–Pb 95°)"}, "lowest_mixture_of_other_formulas": [{"formula": "HfBr4", "space_group": "P2/c", "share_of_atoms": 0.625, "formation_energy_eV_per_atom": -1.57, "structure_is_by_analogy": true}, {"formula": "PbBr2", "space_group": "Pnma", "share_of_atoms": 0.375, "formation_energy_eV_per_atom": -1.055, "structure_is_from": "the Materials Project"}], "energy_above_that_mixture_meV_per_atom": 31}, "notes_on_the_results": {"notes": ["DFT reaches this structure both by itself and after a learned potential has taken the relaxation's first steps. No distortion of lower symmetry was looked for, except any that an order of spins or orbitals brings, so the crystal may be unstable against one.", "Through its 6 Br, Pb shares edges with 2 Hf, and corners with 2 Hf. Through its 6 Br, Hf shares edges with 2 Pb, and corners with 2 Pb.", "The strongest bonds, judged by their lengths, form layers, and the shortest contact between those is Br–Br at 3.84 Å.", "No moments survive from a start with parallel spins.", "The band gap is direct, at the zone-boundary point k = (0.5, 0.5, 0). Here k is in the reciprocal axes of the conventional cell."]}, "run_times": {"relaxation_and_ground_state": ["The learned potential PET-MAD, first guess at the structure, which DFT may not use (8 atoms): 11 s on 4 vCPUs (Intel Xeon).", "r²SCAN+rVV10 single point, 3 runs (8 atoms): from 7 s (3×3×3 k-mesh) to 18 s (36 k-points, spin-polarised) on 4 vCPUs (Intel Xeon), summing to 41 s.", "r²SCAN+rVV10 relaxation, 3 runs (8 atoms): from 8 s (3×3×3 k-mesh, 2 steps) to 19 s (3×3×3 k-mesh, 6 steps) on 4 vCPUs, summing to 39 s.", "r²SCAN+rVV10 relaxation (8 atoms, 160 k-points, 5 steps): 22 s on 16 vCPUs (Intel Xeon).", "r²SCAN+rVV10 single point with band energies (8 atoms, 32 k-points, bands at 64 k-points): 10 s on 16 vCPUs (Intel Xeon).", "r²SCAN+rVV10 single point with band energies (8 atoms, 32 k-points, bands at 32 k-points): 13 s on 4 vCPUs (Intel Xeon).", "r²SCAN+rVV10+SOC single point with band energies, 2 runs (8 atoms, 3×3×3 k-mesh): 6 s (with a search for the band edges over many further k-points) and 10 s (bands at 10 k-points) on 16 vCPUs.", "Together these used 20 vCPU-minutes."]}}